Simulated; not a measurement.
{"formula": "Nb14IrPt", "space_group": "Cmmm", "property": "orbital make-up of the electronic states", "method": {"name": "r²SCAN, with Löwdin's projections of the states", "program": "our DFT code", "known_error": "In our tests on 61 crystals, our DFT code and VASP agreed within 0.05 eV on a centre and 1 point on a share nine times in ten, but another choice of orbitals often changes a share by 10 to 60% of itself, and typically moves a centre by 0.1 eV, or by 0.3 for an early metal's d and 0.7 for a metal's p."}, "notes": ["Our DFT code projects the states on free atoms' orbitals, made orthogonal by Löwdin's method, and our own script averages over energy, so counts and shares are approximate.", "A shell's centre is the mean energy of the middle 80% of its filled states, over all its element's atoms, and its marks are the means around their 10% and 90% points. Its count includes its share of the bonds, so a formally empty shell has one too.", "Energies are from the Fermi level, and states are counted down to −12 eV, or −17 for Nb 4d. A shell may have gaps between its marks, so its centre is a mean and needn't be a level. Weight in a distant band can pull a mark far out, and the centre too.", "Densities of states are of both spins, and are converged to about 5%, except beside narrow peaks and in dips. Those at the Fermi level are averaged over about 0.1 eV, so beside a steep edge they take in its tail.", "The rest of the states lies in shells that aren't named, such as most elements' outer s, or in no orbital, as between the atoms. Most metals' empty p shells aren't projected on, so their neighbours' counts and shares take in part of that weight.", "These states are calculated without spin–orbit coupling, which would split Ir 5d and Pt 5d."], "structure": {"cell": {"a": 6.626, "b": 9.27, "c": 9.112}, "sites": [["Nb", "2a", 0, 0, 0], ["Nb", "2b", 0.5, 0, 0], ["Nb", "4e", 0.25, 0.25, 0], ["Nb", "4f", 0.25, 0.25, 0.5], ["Nb", "8n", 0, 0.249, 0.2557], ["Nb", "8o", 0.2538, 0, 0.2553], ["Ir", "2c", 0.5, 0, 0.5], ["Pt", "2d", 0, 0, 0.5]], "relaxed_in": "r²SCAN", "starting_structure": "a calculated one from the Alexandria database"}, "values": {"filled_shells": {"Nb 4d": {"electrons_per_atom": 4.2, "centre_eV": -1.87, "lower_mark_eV": -4.0, "upper_mark_eV": -0.4}, "Ir 5d": {"electrons_per_atom": 7.8, "centre_eV": -3.51, "lower_mark_eV": -4.7, "upper_mark_eV": -1.4}, "Pt 5d": {"electrons_per_atom": 8.7, "centre_eV": -4.37, "lower_mark_eV": -5.1, "upper_mark_eV": -2.1}}, "states_at_the_fermi_level_per_eV_per_atom": 0.83, "mean_states_per_eV_per_atom_in_ranges_from_the_fermi_level": {"−1.5 to 0 eV": 1.23, "−0.3 to 0 eV": 0.94, "0 to 0.3 eV": 0.72, "0 to 1.5 eV": 0.74}, "shares_at_the_fermi_level_percent": {"Nb 4d": 81, "Ir 5d": 3, "Pt 5d": 2, "the rest": 14}, "states_at_the_fermi_level_per_eV_per_atom_of_its_element": {"Nb 4d": 0.76, "Ir 5d": 0.37, "Pt 5d": 0.29}}, "ground_state": {"method": "r²SCAN", "program": "our DFT code", "energy_above_hull_meV_per_atom": 43, "magnetic_order": "none"}, "notes_on_the_results": {"notes": ["Within 1.5 eV of the Fermi level the density of states, per eV and atom and averaged over about 0.1 eV, is highest (1.44) at −0.50 eV. Within 1.5 eV of the Fermi level it is lowest (0.59) at +1.20 eV."]}, "run_times": {"this_property": ["Our DFT code, r²SCAN single point with density of states (16 atoms, 196 k-points, 1,152-point k-mesh for the density of states): 32 s on 16 vCPUs (AMD EPYC)."]}}